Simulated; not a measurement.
{"formula": "Y2Rh3Ga9", "space_group": "Cmcm", "property": "relaxed structure and formation energy", "method": {"name": "r²SCAN", "program": "dft", "known_error": "On alloys and other crystals with few anions or none in our tests, it missed measured formation enthalpies by 0.05 eV per atom and volumes by 1.5% on average. Its competing phases and elements may have used any of our builds. Put on one zero, their energies agreed within 0.13 meV per atom in nine of ten, but about one magnetic run in fifty ended in another state."}, "notes": ["A learned potential took the relaxation's first steps, and DFT finished it. No distortion of lower symmetry was looked for, except any that an order of spins or orbitals brings, so the crystal may be unstable against one.", "The hull is built from a list of measured and predicted phases of these elements, in the same method. Most of those were relaxed by a learned potential and then loosely by DFT, which in a few left the potential's cell as it was.", "In our tests the cohesive energies of 22 transition metals missed by 0.4 eV per atom on average, and a compound carries its elements' errors in proportion.", "The states at the Fermi level are averaged over about 0.1 eV.", "A label such as Rh1 counts that element's sites, in the structure's order.", "The formation energy is relative to hcp Y (ferromagnetic in r²SCAN, unlike the real metal; the moments lower that metal by about 40 meV per Y atom), fcc Rh and α-Ga.", "Our list of phases has no other structure of this formula, so none was compared.", "The relaxed crystal is itself among the listed phases, one from the Materials Project."], "structure": {"cell": {"a": 12.948, "b": 7.5, "c": 9.491}, "sites": [["Y", "8g", 0.1646, 0.1668, 0.25], ["Rh", "4a", 0, 0, 0], ["Rh", "8e", 0.3286, 0, 0], ["Ga", "4c", 0, 0.8719, 0.25], ["Ga", "8f", 0, 0.3352, 0.0657], ["Ga", "8g", 0.104, 0.5592, 0.25], ["Ga", "16h", 0.166, 0.1681, 0.5774]], "relaxed_in": "r²SCAN", "before_relaxation": {"source": "a calculated one from the Materials Project", "space_group": "Cmcm", "cell": {"a": 12.936, "b": 7.508, "c": 9.496}, "sites": [["Y", "8g", 0.1644, 0.1665, 0.25], ["Rh", "4a", 0, 0, 0], ["Rh", "8e", 0.3285, 0, 0], ["Ga", "4c", 0, 0.8716, 0.25], ["Ga", "8f", 0, 0.3347, 0.0652], ["Ga", "8g", 0.1039, 0.5588, 0.25], ["Ga", "16h", 0.1661, 0.1684, 0.5774]]}}, "values": {"formation_energy_eV_per_atom": -0.766, "energy_above_hull_meV_per_atom": 0, "cohesive_energy_eV_per_atom": 4.35, "band_gap_eV": 0.0, "states_at_fermi_level_per_eV_per_atom": 0.27, "unenhanced_sommerfeld_coefficient_mJ_per_K2_per_mol_of_atoms": 0.63, "density_g_per_cm3": 8.03, "volume_Å3_per_atom": 16.46, "magnetic_order": "none", "dimensions_of_bonding": 3, "is_polar": false, "nearest_neighbours_Å": {"Rh–Ga": 2.56, "Y–Ga": 3.0}, "neighbours": {"Y": "11 Ga at 3.00 to 3.11 Å", "Rh1 and Rh2": "8 Ga at 2.56 to 2.62 Å", "Ga1 and Ga3": "2 Rh at 2.56 to 2.57 Å, 6 Ga at 2.69 to 2.77 Å and 2 Y at 3.05 to 3.10 Å", "Ga2": "3 Rh (1 at 2.59 and 2 at 2.62 Å), 5 Ga (3 at 2.77 and 2 at 2.83 Å) and 2 Y at 3.03 Å", "Ga4": "3 Rh (1 at 2.56 and 2 at 2.60 Å), 6 Ga (5 at 2.72 to 2.92 and 1 at 3.28 Å) and 3 Y (2 at 3.00 and 1 at 3.11 Å)"}, "shortest_distances_of_other_pairs_Å": {"Y–Rh": 3.42}, "lowest_mixture_of_other_formulas": [{"formula": "Y4Rh3Ga16", "space_group": "P4/mmm", "share_of_atoms": 0.597, "formation_energy_eV_per_atom": -0.686, "structure_is_by_analogy": true}, {"formula": "Rh3Ga5", "space_group": "P-1", "share_of_atoms": 0.208, "formation_energy_eV_per_atom": -0.633, "structure_is_from": "the Materials Project"}, {"formula": "Y2Rh3Ga5", "space_group": "Ibam", "share_of_atoms": 0.195, "formation_energy_eV_per_atom": -0.876, "structure_is_from": "OQMD"}], "energy_above_that_mixture_meV_per_atom": -54}, "notes_on_the_results": {"notes": ["No lower state came from starting with parallel or opposed spins."]}, "run_times": {"relaxation_and_ground_state": ["The learned potential PET-MAD, first guess at the structure, which DFT may not use (28 atoms): 8 s on 4 vCPUs (AMD EPYC).", "r²SCAN single point, 9 runs (28 atoms): from 28 s (3×3×3 k-mesh, spin-polarised) to 96 s (72 k-points, spin-polarised, light settings) on 4 vCPUs, summing to 7.5 min.", "r²SCAN single point, 2 runs (spin-polarised, light settings): 3 s (28 atoms, 72 k-points) and 4 s (56 atoms, 36 k-points) on one H100 GPU.", "r²SCAN single point, 2 runs (28 atoms, 72 k-points, spin-polarised, light settings): 12 to 17 s each on 16 vCPUs (AMD EPYC).", "r²SCAN relaxation (28 atoms, 96 k-points, 5 steps): 74 s on 4 vCPUs (Intel Xeon 6975P-C).", "r²SCAN single point with band energies (28 atoms, 96 k-points, bands at 106 k-points): 70 s on 4 vCPUs (AMD EPYC 9R45).", "Together these used 48 vCPU-minutes and 7 s of an H100."]}}